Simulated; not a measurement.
{"material": "amorphous B₀.₇Ge₀.₃O₁.₆₅ on GaN", "family": "amorphous insulators on GaN and silicon carbide", "design": {"channel": "GaN", "host": "B", "guest": "Ge", "share": 0.3, "nitrogen": 0}, "what": "one periodic stack of amorphous B₀.₇Ge₀.₃O₁.₆₅ and GaN(0001), with two interfaces", "formula": "Ga120B34Ge15H18N120O90", "method": "Quenched from the melt with the learned potential PET-MAD, and partly relaxed in r²SCAN with the channel's inner planes held. The barriers use this stack's line-up, HSE06 edges for the channel, and dielectric-dependent PBE0 edges for the vibrating glass. The channel is two mirrored halves, whose backs are capped with hydrogen and face each other across a gap.", "check_against_measurements": {"summary": "Barriers for holes were compared with 18 photoemission values from three groups, mostly of simple oxides on GaN. A change of insulator within one group's values was 0.63 eV off, against 1.03 eV for predicting no change, but among the metal oxides alone it was hardly better than predicting no change. Barriers for electrons failed the same check (1.6 eV off, no better than no change), and oxynitrides, the interface's own dipole and the other properties are unchecked.", "properties": {"barrier for holes": {"bar": "missed, with an error in a change of 0.63 eV, where 0.5 was allowed and predicting no change gives 1.03", "least_change_taken_as_resolved": "0.65 eV"}}, "failed": {"barrier for electrons": "an error in a change of 1.63 eV, against a bar of 0.50 and 1.60 for predicting no change"}}, "known_limit": "Against 12 measured cases on GaN and SiC, ten of this method's conduction edges were within about 0.8 eV, as often high as low. MgO's was about 3 eV too low, and that of an oxide of Al and Ti 1.5 eV too high. So a change in the barrier for electrons between insulators was no better than predicting none.", "caveats": ["By our own rule, a cell is partly crystallised if its cations' strongest Bragg peak is over half a perfect crystal's. Glassy ones have 0.15 to 0.4 of it, and some lie between.", "The hybrid's gaps of these glasses can miss those of real films by about 2 eV either way. Silica's is 9.9 eV against a measured 8.9 (Afanas'ev and Stesmans, 2000), and MgO's barriers on GaN are 2.3 eV for holes and 0.1 for electrons, against a measured 1.2 and 2.8 (Supardan and colleagues, 2019)."], "quench_ps": 13.8, "partly_crystallised": false, "strongest_bragg_peak_of_the_cations": 0.162, "barriers_ev": {"electrons": 2.634, "holes": 3.096}, "r2scan_gap_at_one_k_point_ev": 1.742, "largest_force_left_ev_angstrom": 0.06, "structure_from_learned_potential": {"lattice_angstrom": [[9.567, 5.524, 0.0], [-9.567, 5.524, 0.0], [0.0, 0.0, 47.583]], "sites_fractional": [["Ga", 0.9913, 0.4952, 0.5918], ["Ga", 0.1704, 0.8397, 0.589], ["Ga", 0.0018, 0.0014, 0.5927], ["Ga", 0.1696, 0.3389, 0.5905], ["Ga", 0.3341, 0.6635, 0.5885], ["Ga", 0.3383, 0.1689, 0.5903], ["Ga", 0.5028, 0.5, 0.5871], ["Ga", 0.6596, 0.8297, 0.5884], ["Ga", 0.5023, 0.004, 0.5882], ["Ga", 0.6647, 0.335, 0.5877], ["Ga", 0.8343, 0.6699, 0.5887], ["Ga", 0.8262, 0.1683, 0.5906], ["N", 0.1633, 0.6635, 0.5788], ["N", 0.3365, 0.0021, 0.5747], ["N", 0.1678, 0.1698, 0.5781], ["N", 0.3349, 0.5002, 0.5748], ["N", 0.4946, 0.8326, 0.575], ["N", 0.4994, 0.3324, 0.5745], ["N", 0.6677, 0.6686, 0.575], ["N", 0.8317, 0.0012, 0.5787], ["N", 0.6667, 0.1689, 0.5744], ["N", 0.8355, 0.504, 0.5756], ["N", 0.0025, 0.8378, 0.5762], ["N", 0.9971, 0.3319, 0.5777], ["Ga", 0.1657, 0.666, 0.536], ["Ga", 0.3342, 0.0008, 0.5347], ["Ga", 0.1671, 0.167, 0.5364], ["Ga", 0.3334, 0.4997, 0.5346], ["Ga", 0.4991, 0.8333, 0.5346], ["Ga", 0.4996, 0.3323, 0.5345], ["Ga", 0.667, 0.6668, 0.5346], ["Ga", 0.8339, 0.0007, 0.5363], ["Ga", 0.6667, 0.1668, 0.5345], ["Ga", 0.8341, 0.5007, 0.5351], ["Ga", 0.0005, 0.8345, 0.5355], ["Ga", 0.9994, 0.3331, 0.536], ["N", 0.0, 0.5, 0.5216], ["N", 0.1667, 0.8333, 0.5216], ["N", 0.0, 0.0, 0.5216], ["N", 0.1667, 0.3333, 0.5216], ["N", 0.3333, 0.6667, 0.5216], ["N", 0.3333, 0.1667, 0.5216], ["N", 0.5, 0.5, 0.5216], ["N", 0.6667, 0.8333, 0.5216], ["N", 0.5, 0.0, 0.5216], ["N", 0.6667, 0.3333, 0.5216], ["N", 0.8333, 0.6667, 0.5216], ["N", 0.8333, 0.1667, 0.5216], ["Ga", 0.0, 0.5, 0.4805], ["Ga", 0.1667, 0.8333, 0.4805], ["Ga", 0.0, 0.0, 0.4805], ["Ga", 0.1667, 0.3333, 0.4805], ["Ga", 0.3333, 0.6667, 0.4805], ["Ga", 0.3333, 0.1667, 0.4805], ["Ga", 0.5, 0.5, 0.4805], ["Ga", 0.6667, 0.8333, 0.4805], ["Ga", 0.5, 0.0, 0.4805], ["Ga", 0.6667, 0.3333, 0.4805], ["Ga", 0.8333, 0.6667, 0.4805], ["Ga", 0.8333, 0.1667, 0.4805], ["N", 0.1667, 0.6667, 0.467], ["N", 0.3333, 1.0, 0.467], ["N", 0.1667, 0.1667, 0.467], ["N", 0.3333, 0.5, 0.467], ["N", 0.5, 0.8333, 0.467], ["N", 0.5, 0.3333, 0.467], ["N", 0.6667, 0.6667, 0.467], ["N", 0.8333, 1.0, 0.467], ["N", 0.6667, 0.1667, 0.467], ["N", 0.8333, 0.5, 0.467], ["N", 0.0, 0.8333, 0.467], ["N", 1.0, 0.3333, 0.467], ["Ga", 0.1667, 0.6667, 0.4259], ["Ga", 0.3333, 1.0, 0.4259], ["Ga", 0.1667, 0.1667, 0.4259], ["Ga", 0.3333, 0.5, 0.4259], ["Ga", 0.5, 0.8333, 0.4259], ["Ga", 0.5, 0.3333, 0.4259], ["Ga", 0.6667, 0.6667, 0.4259], ["Ga", 0.8333, 1.0, 0.4259], ["Ga", 0.6667, 0.1667, 0.4259], ["Ga", 0.8333, 0.5, 0.4259], ["Ga", 0.0, 0.8333, 0.4259], ["Ga", 1.0, 0.3333, 0.4259], ["N", 0.0, 0.5, 0.4125], ["N", 0.1667, 0.8333, 0.4125], ["N", 0.0, 0.0, 0.4125], ["N", 0.1667, 0.3333, 0.4125], ["N", 0.3333, 0.6667, 0.4125], ["N", 0.3333, 0.1667, 0.4125], ["N", 0.5, 0.5, 0.4125], ["N", 0.6667, 0.8333, 0.4125], ["N", 0.5, 0.0, 0.4125], ["N", 0.6667, 0.3333, 0.4125], ["N", 0.8333, 0.6667, 0.4125], ["N", 0.8333, 0.1667, 0.4125], ["Ga", 0.0, 0.5, 0.3713], ["Ga", 0.1667, 0.8333, 0.3713], ["Ga", 0.0, 0.0, 0.3713], ["Ga", 0.1667, 0.3333, 0.3713], ["Ga", 0.3333, 0.6667, 0.3713], ["Ga", 0.3333, 0.1667, 0.3713], ["Ga", 0.5, 0.5, 0.3713], ["Ga", 0.6667, 0.8333, 0.3713], ["Ga", 0.5, 0.0, 0.3713], ["Ga", 0.6667, 0.3333, 0.3713], ["Ga", 0.8333, 0.6667, 0.3713], ["Ga", 0.8333, 0.1667, 0.3713], ["N", 0.1667, 0.6667, 0.3579], ["N", 0.3333, 1.0, 0.3579], ["N", 0.1667, 0.1667, 0.3579], ["N", 0.3333, 0.5, 0.3579], ["N", 0.5, 0.8333, 0.3579], ["N", 0.5, 0.3333, 0.3579], ["N", 0.6667, 0.6667, 0.3579], ["N", 0.8333, 1.0, 0.3579], ["N", 0.6667, 0.1667, 0.3579], ["N", 0.8333, 0.5, 0.3579], ["N", 0.0, 0.8333, 0.3579], ["N", 1.0, 0.3333, 0.3579], ["H", 0.3333, 1.0, 0.3364], ["H", 0.1667, 0.1667, 0.3364], ["H", 0.3333, 0.5, 0.3364], ["H", 0.5, 0.8333, 0.3364], ["H", 0.6667, 0.6667, 0.3364], ["H", 0.6667, 0.1667, 0.3364], ["H", 0.8333, 0.5, 0.3364], ["H", 0.0, 0.8333, 0.3364], ["H", 1.0, 0.3333, 0.3364], ["Ga", 0.0029, 0.5009, 0.0004], ["Ga", 0.1595, 0.8357, 0.9999], ["Ga", 0.9946, 0.9921, 0.0046], ["Ga", 0.1623, 0.3279, 0.0026], ["Ga", 0.3312, 0.6637, 0.0006], ["Ga", 0.3293, 0.1669, 0.0003], ["Ga", 0.5004, 0.4976, 0.9984], ["Ga", 0.6566, 0.8289, 0.9982], ["Ga", 0.499, 0.0062, 0.9996], ["Ga", 0.6675, 0.3296, 0.0016], ["Ga", 0.8283, 0.6589, 0.001], ["Ga", 0.8311, 0.164, 0.0025], ["N", 0.1659, 0.6712, 0.0131], ["N", 0.329, 0.0003, 0.0129], ["N", 0.1617, 0.1609, 0.0153], ["N", 0.3327, 0.4938, 0.0135], ["N", 0.4944, 0.8358, 0.013], ["N", 0.5003, 0.3313, 0.0131], ["N", 0.663, 0.6658, 0.0127], ["N", 0.8259, 0.9926, 0.0139], ["N", 0.6669, 0.1651, 0.0148], ["N", 0.8327, 0.4946, 0.0143], ["N", 0.992, 0.8255, 0.0152], ["N", 0.9991, 0.3323, 0.0143], ["Ga", 0.1667, 0.6677, 0.0542], ["Ga", 0.3328, 0.9999, 0.0542], ["Ga", 0.1669, 0.1662, 0.0557], ["Ga", 0.3342, 0.4994, 0.0545], ["Ga", 0.4996, 0.8342, 0.0541], ["Ga", 0.5002, 0.3336, 0.0543], ["Ga", 0.6661, 0.667, 0.0539], ["Ga", 0.8313, 0.9981, 0.0549], ["Ga", 0.6663, 0.1664, 0.0552], ["Ga", 0.8335, 0.4992, 0.0549], ["Ga", 0.9993, 0.8315, 0.0555], ["Ga", 0.0, 0.3337, 0.0551], ["N", 0.0, 0.5, 0.068], ["N", 0.1667, 0.8333, 0.068], ["N", 0.0, 0.0, 0.068], ["N", 0.1667, 0.3333, 0.068], ["N", 0.3333, 0.6667, 0.068], ["N", 0.3333, 0.1667, 0.068], ["N", 0.5, 0.5, 0.068], ["N", 0.6667, 0.8333, 0.068], ["N", 0.5, 0.0, 0.068], ["N", 0.6667, 0.3333, 0.068], ["N", 0.8333, 0.6667, 0.068], ["N", 0.8333, 0.1667, 0.068], ["Ga", 0.0, 0.5, 0.1092], ["Ga", 0.1667, 0.8333, 0.1092], ["Ga", 0.0, 0.0, 0.1092], ["Ga", 0.1667, 0.3333, 0.1092], ["Ga", 0.3333, 0.6667, 0.1092], ["Ga", 0.3333, 0.1667, 0.1092], ["Ga", 0.5, 0.5, 0.1092], ["Ga", 0.6667, 0.8333, 0.1092], ["Ga", 0.5, 0.0, 0.1092], ["Ga", 0.6667, 0.3333, 0.1092], ["Ga", 0.8333, 0.6667, 0.1092], ["Ga", 0.8333, 0.1667, 0.1092], ["N", 0.1667, 0.6667, 0.1226], ["N", 0.3333, 1.0, 0.1226], ["N", 0.1667, 0.1667, 0.1226], ["N", 0.3333, 0.5, 0.1226], ["N", 0.5, 0.8333, 0.1226], ["N", 0.5, 0.3333, 0.1226], ["N", 0.6667, 0.6667, 0.1226], ["N", 0.8333, 1.0, 0.1226], ["N", 0.6667, 0.1667, 0.1226], ["N", 0.8333, 0.5, 0.1226], ["N", 0.0, 0.8333, 0.1226], ["N", 1.0, 0.3333, 0.1226], ["Ga", 0.1667, 0.6667, 0.1637], ["Ga", 0.3333, 1.0, 0.1637], ["Ga", 0.1667, 0.1667, 0.1637], ["Ga", 0.3333, 0.5, 0.1637], ["Ga", 0.5, 0.8333, 0.1637], ["Ga", 0.5, 0.3333, 0.1637], ["Ga", 0.6667, 0.6667, 0.1637], ["Ga", 0.8333, 1.0, 0.1637], ["Ga", 0.6667, 0.1667, 0.1637], ["Ga", 0.8333, 0.5, 0.1637], ["Ga", 0.0, 0.8333, 0.1637], ["Ga", 1.0, 0.3333, 0.1637], ["N", 0.0, 0.5, 0.1772], ["N", 0.1667, 0.8333, 0.1772], ["N", 0.0, 0.0, 0.1772], ["N", 0.1667, 0.3333, 0.1772], ["N", 0.3333, 0.6667, 0.1772], ["N", 0.3333, 0.1667, 0.1772], ["N", 0.5, 0.5, 0.1772], ["N", 0.6667, 0.8333, 0.1772], ["N", 0.5, 0.0, 0.1772], ["N", 0.6667, 0.3333, 0.1772], ["N", 0.8333, 0.6667, 0.1772], ["N", 0.8333, 0.1667, 0.1772], ["Ga", 0.0, 0.5, 0.2183], ["Ga", 0.1667, 0.8333, 0.2183], ["Ga", 0.0, 0.0, 0.2183], ["Ga", 0.1667, 0.3333, 0.2183], ["Ga", 0.3333, 0.6667, 0.2183], ["Ga", 0.3333, 0.1667, 0.2183], ["Ga", 0.5, 0.5, 0.2183], ["Ga", 0.6667, 0.8333, 0.2183], ["Ga", 0.5, 0.0, 0.2183], ["Ga", 0.6667, 0.3333, 0.2183], ["Ga", 0.8333, 0.6667, 0.2183], ["Ga", 0.8333, 0.1667, 0.2183], ["N", 0.1667, 0.6667, 0.2318], ["N", 0.3333, 1.0, 0.2318], ["N", 0.1667, 0.1667, 0.2318], ["N", 0.3333, 0.5, 0.2318], ["N", 0.5, 0.8333, 0.2318], ["N", 0.5, 0.3333, 0.2318], ["N", 0.6667, 0.6667, 0.2318], ["N", 0.8333, 1.0, 0.2318], ["N", 0.6667, 0.1667, 0.2318], ["N", 0.8333, 0.5, 0.2318], ["N", 0.0, 0.8333, 0.2318], ["N", 1.0, 0.3333, 0.2318], ["H", 0.3333, 1.0, 0.2532], ["H", 0.1667, 0.1667, 0.2532], ["H", 0.3333, 0.5, 0.2532], ["H", 0.5, 0.8333, 0.2532], ["H", 0.6667, 0.6667, 0.2532], ["H", 0.6667, 0.1667, 0.2532], ["H", 0.8333, 0.5, 0.2532], ["H", 0.0, 0.8333, 0.2532], ["H", 1.0, 0.3333, 0.2532], ["B", 0.3114, 0.0279, 0.6392], ["O", 0.1854, 0.397, 0.6273], ["O", 0.8591, 0.8887, 0.8729], ["O", 0.2176, 0.0071, 0.7263], ["O", 0.1359, 0.6612, 0.826], ["O", 0.1736, 0.6076, 0.9249], ["O", 0.1271, 0.2604, 0.9634], ["O", 0.5248, 0.5002, 0.9606], ["B", 0.5532, 0.4784, 0.6483], ["O", 0.0924, 0.3125, 0.751], ["Ge", 0.3104, 0.7074, 0.8315], ["Ge", 0.7718, 0.4511, 0.7683], ["O", 0.053, 0.5403, 0.7273], ["Ge", 0.2031, 0.2799, 0.7709], ["O", 0.6538, 0.6041, 0.6592], ["B", 0.0521, 0.9099, 0.949], ["O", 0.2442, 0.2831, 0.9223], ["O", 0.6128, 0.4516, 0.7719], ["O", 0.3185, 0.9895, 0.6667], ["O", 0.1086, 0.8194, 0.8545], ["O", 0.3706, 0.1534, 0.6274], ["O", 0.0278, 0.8937, 0.921], ["Ge", 0.3692, 0.1702, 0.7209], ["Ge", 0.1645, 0.4897, 0.7407], ["O", 0.6701, 0.6145, 0.8687], ["B", 0.8864, 0.7218, 0.7425], ["O", 0.3181, 0.2101, 0.9631], ["Ge", 0.5727, 0.9007, 0.7423], ["O", 0.8384, 0.6824, 0.6265], ["O", 0.6042, 0.8157, 0.9616], ["B", 0.4786, 0.3572, 0.7656], ["O", 0.831, 0.4332, 0.8009], ["B", 0.7685, 0.7112, 0.6465], ["O", 0.6623, 0.7899, 0.9157], ["O", 0.1243, 0.0843, 0.764], ["O", 0.7092, 0.4722, 0.7094], ["O", 0.5101, 0.1803, 0.7035], ["O", 0.9339, 0.4369, 0.6316], ["O", 0.1358, 0.0905, 0.8772], ["O", 0.0344, 0.8708, 0.6695], ["B", 0.7787, 0.3206, 0.6393], ["O", 0.6942, 0.8932, 0.7652], ["O", 0.9868, 0.9819, 0.9638], ["O", 0.5069, 0.368, 0.6674], ["O", 0.1482, 0.7352, 0.6966], ["O", 0.3641, 0.6384, 0.6287], ["O", 0.3805, 0.3991, 0.7706], ["O", 0.8923, 0.6226, 0.7586], ["O", 0.6536, 0.0404, 0.8575], ["O", 0.6835, 0.3435, 0.6252], ["B", 0.5841, 0.5137, 0.8502], ["B", 0.7868, 0.0101, 0.7793], ["O", 0.5097, 0.077, 0.9639], ["O", 0.6108, 0.7977, 0.6253], ["O", 0.5531, 0.1769, 0.8703], ["B", 0.4925, 0.1684, 0.8952], ["O", 0.345, 0.4871, 0.6659], ["O", 0.8673, 0.9891, 0.7992], ["B", 0.7181, 0.1718, 0.7586], ["O", 0.7582, 0.306, 0.751], ["Ge", 0.7894, 0.4374, 0.8357], ["B", 0.3428, 0.4846, 0.8571], ["B", 0.2962, 0.4973, 0.6406], ["O", 0.7544, 0.3106, 0.669], ["O", 0.8436, 0.6368, 0.9636], ["Ge", 0.7894, 0.4959, 0.9412], ["B", 0.6756, 0.5742, 0.7146], ["B", 0.1596, 0.9376, 0.8389], ["O", 0.0245, 0.0088, 0.6307], ["O", 0.7794, 0.6993, 0.7253], ["O", 0.2311, 0.5673, 0.7737], ["O", 0.2779, 0.3896, 0.8785], ["B", 0.6546, 0.0629, 0.6406], ["B", 0.3274, 0.389, 0.9043], ["Ge", 0.9885, 0.9879, 0.8966], ["B", 0.2424, 0.2542, 0.9497], ["O", 0.8025, 0.1403, 0.7753], ["O", 0.0836, 0.9319, 0.8153], ["B", 0.6616, 0.1682, 0.8591], ["O", 0.6541, 0.4858, 0.921], ["O", 0.4877, 0.7826, 0.6673], ["B", 0.9652, 0.912, 0.6513], ["B", 0.5448, 0.4928, 0.933], ["O", 0.454, 0.4928, 0.9128], ["B", 0.4951, 0.7468, 0.6404], ["O", 0.7784, 0.1822, 0.6296], ["O", 0.5714, 0.7977, 0.8587], ["O", 0.5342, 0.0, 0.6261], ["O", 0.6818, 0.3227, 0.9608], ["O", 0.4056, 0.7668, 0.7502], ["O", 0.4544, 0.4918, 0.8434], ["B", 0.0205, 0.5348, 0.6515], ["Ge", 0.3787, 0.4534, 0.6994], ["O", 0.5676, 0.1929, 0.9195], ["B", 0.0527, 0.6862, 0.8435], ["O", 0.6135, 0.8903, 0.7083], ["O", 0.9916, 0.8587, 0.7471], ["O", 0.486, 0.463, 0.6242], ["B", 0.5799, 0.1899, 0.9478], ["O", 0.6279, 0.431, 0.8377], ["O", 0.9213, 0.5891, 0.8512], ["O", 0.8226, 0.8429, 0.657], ["O", 0.104, 0.6659, 0.642], ["O", 0.5444, 0.5569, 0.7139], ["O", 0.9418, 0.1001, 0.9138], ["Ge", 0.9585, 0.1224, 0.9493], ["B", 0.3001, 0.6515, 0.9387], ["Ge", 0.0423, 0.0474, 0.8002], ["O", 0.4345, 0.226, 0.7556], ["O", 0.2791, 0.0552, 0.8475], ["O", 0.1325, 0.8735, 0.9632], ["O", 0.4059, 0.7506, 0.8001], ["O", 0.3002, 0.2777, 0.7109], ["O", 0.5926, 0.066, 0.7492], ["B", 0.0413, 0.5384, 0.9363], ["O", 0.0053, 0.4852, 0.9628], ["B", 0.5902, 0.9002, 0.6805], ["O", 0.0185, 0.4986, 0.6789], ["Ge", 0.6264, 0.3324, 0.6847], ["Ge", 0.1601, 0.8218, 0.6638], ["B", 0.3495, 0.6957, 0.7746], ["Ge", 0.6829, 0.7699, 0.8799], ["B", 0.1109, 0.9785, 0.7438], ["O", 0.3576, 0.1436, 0.8951], ["O", 0.2825, 0.5605, 0.8501], ["O", 0.2974, 0.6052, 0.9649], ["B", 0.5607, 0.7776, 0.9348], ["B", 0.2627, 0.0982, 0.8736], ["O", 0.1469, 0.2283, 0.8059], ["O", 0.2914, 0.527, 0.7162], ["O", 0.7773, 0.2843, 0.8496], ["O", 0.6691, 0.0234, 0.6669], ["B", 0.0765, 0.5952, 0.7001], ["O", 0.8312, 0.1434, 0.9641], ["O", 0.9271, 0.5161, 0.9198], ["O", 0.4262, 0.7338, 0.9251], ["O", 0.41, 0.869, 0.8491], ["B", 0.5454, 0.9059, 0.8553], ["O", 0.2133, 0.9034, 0.6255]]}, "structure_after_r2scan": {"lattice_angstrom": [[9.567, 5.524, 0.0], [-9.567, 5.524, 0.0], [0.0, 0.0, 47.583]], "sites_fractional": [["Ga", 0.9928, 0.4941, 0.5912], ["Ga", 0.1711, 0.8378, 0.5888], ["Ga", 0.0026, 0.9988, 0.5926], ["Ga", 0.1708, 0.337, 0.591], ["Ga", 0.3355, 0.6611, 0.5891], ["Ga", 0.3392, 0.1664, 0.5904], ["Ga", 0.5028, 0.497, 0.5876], ["Ga", 0.6604, 0.8271, 0.5883], ["Ga", 0.5035, 0.0016, 0.5881], ["Ga", 0.666, 0.333, 0.5876], ["Ga", 0.8356, 0.6678, 0.5884], ["Ga", 0.8278, 0.1659, 0.5901], ["N", 0.1653, 0.6621, 0.5788], ["N", 0.3379, 0.0004, 0.5746], ["N", 0.1689, 0.168, 0.5783], ["N", 0.3357, 0.4986, 0.5751], ["N", 0.4952, 0.8296, 0.5752], ["N", 0.5004, 0.3305, 0.5747], ["N", 0.6679, 0.6654, 0.5751], ["N", 0.8323, 0.9988, 0.5785], ["N", 0.6678, 0.1669, 0.5743], ["N", 0.8364, 0.502, 0.5754], ["N", 0.0036, 0.8361, 0.576], ["N", 0.999, 0.3305, 0.5777], ["Ga", 0.1663, 0.6659, 0.536], ["Ga", 0.3344, 0.0007, 0.5347], ["Ga", 0.1672, 0.1669, 0.5365], ["Ga", 0.3335, 0.4996, 0.5348], ["Ga", 0.4989, 0.8329, 0.5347], ["Ga", 0.4997, 0.3322, 0.5346], ["Ga", 0.6668, 0.6663, 0.5347], ["Ga", 0.8339, 0.0003, 0.5362], ["Ga", 0.6667, 0.1667, 0.5344], ["Ga", 0.8341, 0.5006, 0.5349], ["Ga", 0.0006, 0.8344, 0.5353], ["Ga", 0.9999, 0.3329, 0.5359], ["N", 0.0, 0.5, 0.5216], ["N", 0.1667, 0.8333, 0.5216], ["N", 0.0, 0.0, 0.5216], ["N", 0.1667, 0.3333, 0.5216], ["N", 0.3333, 0.6667, 0.5216], ["N", 0.3333, 0.1667, 0.5216], ["N", 0.5, 0.5, 0.5216], ["N", 0.6667, 0.8333, 0.5216], ["N", 0.5, 0.0, 0.5216], ["N", 0.6667, 0.3333, 0.5216], ["N", 0.8333, 0.6667, 0.5216], ["N", 0.8333, 0.1667, 0.5216], ["Ga", 0.0, 0.5, 0.4805], ["Ga", 0.1667, 0.8333, 0.4805], ["Ga", 0.0, 0.0, 0.4805], ["Ga", 0.1667, 0.3333, 0.4805], ["Ga", 0.3333, 0.6667, 0.4805], ["Ga", 0.3333, 0.1667, 0.4805], ["Ga", 0.5, 0.5, 0.4805], ["Ga", 0.6667, 0.8333, 0.4805], ["Ga", 0.5, 0.0, 0.4805], ["Ga", 0.6667, 0.3333, 0.4805], ["Ga", 0.8333, 0.6667, 0.4805], ["Ga", 0.8333, 0.1667, 0.4805], ["N", 0.1667, 0.6667, 0.467], ["N", 0.3333, 1.0, 0.467], ["N", 0.1667, 0.1667, 0.467], ["N", 0.3333, 0.5, 0.467], ["N", 0.5, 0.8333, 0.467], ["N", 0.5, 0.3333, 0.467], ["N", 0.6667, 0.6667, 0.467], ["N", 0.8333, 1.0, 0.467], ["N", 0.6667, 0.1667, 0.467], ["N", 0.8333, 0.5, 0.467], ["N", 0.0, 0.8333, 0.467], ["N", 1.0, 0.3333, 0.467], ["Ga", 0.1667, 0.6667, 0.4259], ["Ga", 0.3333, 1.0, 0.4259], ["Ga", 0.1667, 0.1667, 0.4259], ["Ga", 0.3333, 0.5, 0.4259], ["Ga", 0.5, 0.8333, 0.4259], ["Ga", 0.5, 0.3333, 0.4259], ["Ga", 0.6667, 0.6667, 0.4259], ["Ga", 0.8333, 1.0, 0.4259], ["Ga", 0.6667, 0.1667, 0.4259], ["Ga", 0.8333, 0.5, 0.4259], ["Ga", 0.0, 0.8333, 0.4259], ["Ga", 1.0, 0.3333, 0.4259], ["N", 0.0, 0.5, 0.4125], ["N", 0.1667, 0.8333, 0.4125], ["N", 0.0, 0.0, 0.4125], ["N", 0.1667, 0.3333, 0.4125], ["N", 0.3333, 0.6667, 0.4125], ["N", 0.3333, 0.1667, 0.4125], ["N", 0.5, 0.5, 0.4125], ["N", 0.6667, 0.8333, 0.4125], ["N", 0.5, 0.0, 0.4125], ["N", 0.6667, 0.3333, 0.4125], ["N", 0.8333, 0.6667, 0.4125], ["N", 0.8333, 0.1667, 0.4125], ["Ga", 0.0, 0.5, 0.3713], ["Ga", 0.1667, 0.8333, 0.3713], ["Ga", 0.0, 0.0, 0.3713], ["Ga", 0.1667, 0.3333, 0.3713], ["Ga", 0.3333, 0.6667, 0.3713], ["Ga", 0.3333, 0.1667, 0.3713], ["Ga", 0.5, 0.5, 0.3713], ["Ga", 0.6667, 0.8333, 0.3713], ["Ga", 0.5, 0.0, 0.3713], ["Ga", 0.6667, 0.3333, 0.3713], ["Ga", 0.8333, 0.6667, 0.3713], ["Ga", 0.8333, 0.1667, 0.3713], ["N", 0.1667, 0.6667, 0.3579], ["N", 0.3333, 1.0, 0.3579], ["N", 0.1667, 0.1667, 0.3579], ["N", 0.3333, 0.5, 0.3579], ["N", 0.5, 0.8333, 0.3579], ["N", 0.5, 0.3333, 0.3579], ["N", 0.6667, 0.6667, 0.3579], ["N", 0.8333, 1.0, 0.3579], ["N", 0.6667, 0.1667, 0.3579], ["N", 0.8333, 0.5, 0.3579], ["N", 0.0, 0.8333, 0.3579], ["N", 1.0, 0.3333, 0.3579], ["H", 0.3333, 1.0, 0.3364], ["H", 0.1667, 0.1667, 0.3364], ["H", 0.3333, 0.5, 0.3364], ["H", 0.5, 0.8333, 0.3364], ["H", 0.6667, 0.6667, 0.3364], ["H", 0.6667, 0.1667, 0.3364], ["H", 0.8333, 0.5, 0.3364], ["H", 0.0, 0.8333, 0.3364], ["H", 1.0, 0.3333, 0.3364], ["Ga", 0.005, 0.5047, 0.0005], ["Ga", 0.1621, 0.8405, 0.9997], ["Ga", 0.9966, 0.9958, 0.0041], ["Ga", 0.1638, 0.3315, 0.0024], ["Ga", 0.3326, 0.6676, 0.0004], ["Ga", 0.3312, 0.1717, 0.9987], ["Ga", 0.503, 0.502, 0.9981], ["Ga", 0.6597, 0.8338, 0.9981], ["Ga", 0.5015, 0.011, 0.9992], ["Ga", 0.6698, 0.3337, 0.0015], ["Ga", 0.8309, 0.6635, 0.001], ["Ga", 0.8329, 0.1677, 0.0022], ["N", 0.1683, 0.6754, 0.013], ["N", 0.3319, 0.0056, 0.0125], ["N", 0.1642, 0.1647, 0.0148], ["N", 0.3343, 0.4976, 0.0131], ["N", 0.4971, 0.8401, 0.0128], ["N", 0.5018, 0.3347, 0.0126], ["N", 0.6651, 0.6697, 0.0126], ["N", 0.8287, 0.9969, 0.0137], ["N", 0.6692, 0.169, 0.0147], ["N", 0.8351, 0.4985, 0.0142], ["N", 0.9944, 0.8299, 0.0151], ["N", 0.0008, 0.3358, 0.0143], ["Ga", 0.1672, 0.6685, 0.0542], ["Ga", 0.3333, 0.0009, 0.0539], ["Ga", 0.1674, 0.1666, 0.0553], ["Ga", 0.3344, 0.4998, 0.0544], ["Ga", 0.4999, 0.8349, 0.054], ["Ga", 0.4999, 0.3337, 0.054], ["Ga", 0.6663, 0.6674, 0.0539], ["Ga", 0.8316, 0.9987, 0.0548], ["Ga", 0.6665, 0.1667, 0.0552], ["Ga", 0.8337, 0.4997, 0.0549], ["Ga", 0.9994, 0.8321, 0.0554], ["Ga", 0.0001, 0.334, 0.0551], ["N", 0.0, 0.5, 0.068], ["N", 0.1667, 0.8333, 0.068], ["N", 0.0, 0.0, 0.068], ["N", 0.1667, 0.3333, 0.068], ["N", 0.3333, 0.6667, 0.068], ["N", 0.3333, 0.1667, 0.068], ["N", 0.5, 0.5, 0.068], ["N", 0.6667, 0.8333, 0.068], ["N", 0.5, 0.0, 0.068], ["N", 0.6667, 0.3333, 0.068], ["N", 0.8333, 0.6667, 0.068], ["N", 0.8333, 0.1667, 0.068], ["Ga", 0.0, 0.5, 0.1092], ["Ga", 0.1667, 0.8333, 0.1092], ["Ga", 0.0, 0.0, 0.1092], ["Ga", 0.1667, 0.3333, 0.1092], ["Ga", 0.3333, 0.6667, 0.1092], ["Ga", 0.3333, 0.1667, 0.1092], ["Ga", 0.5, 0.5, 0.1092], ["Ga", 0.6667, 0.8333, 0.1092], ["Ga", 0.5, 0.0, 0.1092], ["Ga", 0.6667, 0.3333, 0.1092], ["Ga", 0.8333, 0.6667, 0.1092], ["Ga", 0.8333, 0.1667, 0.1092], ["N", 0.1667, 0.6667, 0.1226], ["N", 0.3333, 1.0, 0.1226], ["N", 0.1667, 0.1667, 0.1226], ["N", 0.3333, 0.5, 0.1226], ["N", 0.5, 0.8333, 0.1226], ["N", 0.5, 0.3333, 0.1226], ["N", 0.6667, 0.6667, 0.1226], ["N", 0.8333, 1.0, 0.1226], ["N", 0.6667, 0.1667, 0.1226], ["N", 0.8333, 0.5, 0.1226], ["N", 0.0, 0.8333, 0.1226], ["N", 1.0, 0.3333, 0.1226], ["Ga", 0.1667, 0.6667, 0.1637], ["Ga", 0.3333, 1.0, 0.1637], ["Ga", 0.1667, 0.1667, 0.1637], ["Ga", 0.3333, 0.5, 0.1637], ["Ga", 0.5, 0.8333, 0.1637], ["Ga", 0.5, 0.3333, 0.1637], ["Ga", 0.6667, 0.6667, 0.1637], ["Ga", 0.8333, 1.0, 0.1637], ["Ga", 0.6667, 0.1667, 0.1637], ["Ga", 0.8333, 0.5, 0.1637], ["Ga", 0.0, 0.8333, 0.1637], ["Ga", 1.0, 0.3333, 0.1637], ["N", 0.0, 0.5, 0.1772], ["N", 0.1667, 0.8333, 0.1772], ["N", 0.0, 0.0, 0.1772], ["N", 0.1667, 0.3333, 0.1772], ["N", 0.3333, 0.6667, 0.1772], ["N", 0.3333, 0.1667, 0.1772], ["N", 0.5, 0.5, 0.1772], ["N", 0.6667, 0.8333, 0.1772], ["N", 0.5, 0.0, 0.1772], ["N", 0.6667, 0.3333, 0.1772], ["N", 0.8333, 0.6667, 0.1772], ["N", 0.8333, 0.1667, 0.1772], ["Ga", 0.0, 0.5, 0.2183], ["Ga", 0.1667, 0.8333, 0.2183], ["Ga", 0.0, 0.0, 0.2183], ["Ga", 0.1667, 0.3333, 0.2183], ["Ga", 0.3333, 0.6667, 0.2183], ["Ga", 0.3333, 0.1667, 0.2183], ["Ga", 0.5, 0.5, 0.2183], ["Ga", 0.6667, 0.8333, 0.2183], ["Ga", 0.5, 0.0, 0.2183], ["Ga", 0.6667, 0.3333, 0.2183], ["Ga", 0.8333, 0.6667, 0.2183], ["Ga", 0.8333, 0.1667, 0.2183], ["N", 0.1667, 0.6667, 0.2318], ["N", 0.3333, 1.0, 0.2318], ["N", 0.1667, 0.1667, 0.2318], ["N", 0.3333, 0.5, 0.2318], ["N", 0.5, 0.8333, 0.2318], ["N", 0.5, 0.3333, 0.2318], ["N", 0.6667, 0.6667, 0.2318], ["N", 0.8333, 1.0, 0.2318], ["N", 0.6667, 0.1667, 0.2318], ["N", 0.8333, 0.5, 0.2318], ["N", 0.0, 0.8333, 0.2318], ["N", 1.0, 0.3333, 0.2318], ["H", 0.3333, 1.0, 0.2532], ["H", 0.1667, 0.1667, 0.2532], ["H", 0.3333, 0.5, 0.2532], ["H", 0.5, 0.8333, 0.2532], ["H", 0.6667, 0.6667, 0.2532], ["H", 0.6667, 0.1667, 0.2532], ["H", 0.8333, 0.5, 0.2532], ["H", 0.0, 0.8333, 0.2532], ["H", 1.0, 0.3333, 0.2532], ["B", 0.3157, 0.0223, 0.639], ["O", 0.1909, 0.3906, 0.6282], ["O", 0.8765, 0.9022, 0.873], ["O", 0.2361, 0.0137, 0.7263], ["O", 0.1398, 0.6378, 0.8367], ["O", 0.1937, 0.6364, 0.9256], ["O", 0.1319, 0.2738, 0.9628], ["O", 0.5369, 0.5081, 0.9604], ["B", 0.5548, 0.4717, 0.6482], ["O", 0.1231, 0.3293, 0.7543], ["Ge", 0.3194, 0.7123, 0.8329], ["Ge", 0.7954, 0.4514, 0.7745], ["O", 0.0693, 0.5296, 0.7258], ["Ge", 0.2193, 0.2783, 0.7741], ["O", 0.6575, 0.5971, 0.6583], ["B", 0.0652, 0.9273, 0.9487], ["O", 0.2566, 0.319, 0.922], ["O", 0.6317, 0.4416, 0.7771], ["O", 0.3252, 0.9812, 0.6661], ["O", 0.1137, 0.8183, 0.8574], ["O", 0.375, 0.1482, 0.6272], ["O", 0.0534, 0.9209, 0.9203], ["Ge", 0.3874, 0.1785, 0.723], ["Ge", 0.1913, 0.5039, 0.7427], ["O", 0.6985, 0.625, 0.8682], ["B", 0.9098, 0.7161, 0.7452], ["O", 0.3206, 0.2225, 0.9614], ["Ge", 0.5736, 0.913, 0.7428], ["O", 0.844, 0.6827, 0.626], ["O", 0.6254, 0.8387, 0.961], ["B", 0.4969, 0.3489, 0.7703], ["O", 0.8571, 0.4463, 0.8078], ["B", 0.7727, 0.7068, 0.6465], ["O", 0.6833, 0.7995, 0.9165], ["O", 0.139, 0.082, 0.7646], ["O", 0.7249, 0.4693, 0.7092], ["O", 0.5199, 0.1808, 0.7037], ["O", 0.9365, 0.4321, 0.6309], ["O", 0.152, 0.1168, 0.8765], ["O", 0.0417, 0.8718, 0.6696], ["B", 0.7821, 0.3166, 0.639], ["O", 0.6778, 0.8796, 0.7661], ["O", 0.993, 0.9922, 0.9632], ["O", 0.5109, 0.3633, 0.6677], ["O", 0.1509, 0.7274, 0.696], ["O", 0.3674, 0.6322, 0.6299], ["O", 0.3978, 0.3872, 0.7772], ["O", 0.9126, 0.6183, 0.7624], ["O", 0.6659, 0.0295, 0.8613], ["O", 0.6867, 0.3408, 0.625], ["B", 0.6022, 0.5046, 0.8553], ["B", 0.7916, 0.9891, 0.7779], ["O", 0.5154, 0.089, 0.9638], ["O", 0.6132, 0.7908, 0.6252], ["O", 0.5559, 0.1579, 0.8718], ["B", 0.5012, 0.1759, 0.8954], ["O", 0.339, 0.479, 0.6687], ["O", 0.8717, 0.9524, 0.7947], ["B", 0.7519, 0.1775, 0.7606], ["O", 0.8046, 0.3178, 0.7575], ["Ge", 0.8078, 0.4318, 0.8426], ["B", 0.3676, 0.5007, 0.8566], ["B", 0.2993, 0.4906, 0.6422], ["O", 0.7602, 0.3075, 0.6686], ["O", 0.8565, 0.6478, 0.9638], ["Ge", 0.8021, 0.5068, 0.9416], ["B", 0.6981, 0.5744, 0.7155], ["B", 0.1649, 0.9332, 0.8408], ["O", 0.0218, 0.0038, 0.6305], ["O", 0.8051, 0.6942, 0.7276], ["O", 0.2387, 0.5957, 0.7745], ["O", 0.2903, 0.4557, 0.881], ["B", 0.6561, 0.0583, 0.6405], ["B", 0.3413, 0.4288, 0.905], ["Ge", 0.006, 0.0094, 0.896], ["B", 0.2503, 0.2751, 0.9487], ["O", 0.829, 0.1271, 0.7746], ["O", 0.093, 0.9233, 0.8163], ["B", 0.6719, 0.1563, 0.8629], ["O", 0.6694, 0.4986, 0.9209], ["O", 0.4958, 0.7763, 0.6682], ["B", 0.9682, 0.9092, 0.6516], ["B", 0.5597, 0.5062, 0.9329], ["O", 0.4757, 0.5155, 0.9123], ["B", 0.4997, 0.7404, 0.6411], ["O", 0.7791, 0.1775, 0.6292], ["O", 0.5818, 0.7882, 0.8606], ["O", 0.5366, 0.9947, 0.6259], ["O", 0.6942, 0.3331, 0.9609], ["O", 0.3983, 0.804, 0.7507], ["O", 0.4646, 0.4609, 0.852], ["B", 0.0237, 0.5292, 0.6509], ["Ge", 0.401, 0.4656, 0.7013], ["O", 0.5771, 0.2086, 0.9198], ["B", 0.0602, 0.6788, 0.8512], ["O", 0.6126, 0.8916, 0.7093], ["O", 0.02, 0.852, 0.7486], ["O", 0.4818, 0.4565, 0.6248], ["B", 0.5892, 0.202, 0.9479], ["O", 0.6435, 0.416, 0.8448], ["O", 0.9298, 0.5828, 0.8599], ["O", 0.8256, 0.8364, 0.6579], ["O", 0.1025, 0.6613, 0.6415], ["O", 0.5725, 0.5684, 0.7132], ["O", 0.9548, 0.1173, 0.9135], ["Ge", 0.965, 0.1336, 0.9492], ["B", 0.3223, 0.6755, 0.9383], ["Ge", 0.0486, 0.0331, 0.7995], ["O", 0.4545, 0.2237, 0.7576], ["O", 0.2835, 0.0523, 0.8491], ["O", 0.1414, 0.887, 0.9633], ["O", 0.3831, 0.7972, 0.8006], ["O", 0.3251, 0.2935, 0.7152], ["O", 0.6243, 0.088, 0.7494], ["B", 0.0613, 0.5592, 0.9372], ["O", 0.0291, 0.4999, 0.9631], ["B", 0.5928, 0.8976, 0.6811], ["O", 0.0278, 0.4912, 0.6778], ["Ge", 0.6346, 0.3318, 0.6846], ["Ge", 0.1626, 0.817, 0.6636], ["B", 0.3412, 0.7328, 0.7752], ["Ge", 0.7038, 0.7739, 0.8809], ["B", 0.1314, 0.9775, 0.7446], ["O", 0.3731, 0.1678, 0.8942], ["O", 0.343, 0.569, 0.8356], ["O", 0.3254, 0.6265, 0.964], ["B", 0.5814, 0.7952, 0.9346], ["B", 0.2744, 0.1135, 0.8734], ["O", 0.1431, 0.2121, 0.8074], ["O", 0.3345, 0.5496, 0.722], ["O", 0.7909, 0.2741, 0.8549], ["O", 0.6705, 0.0197, 0.667], ["B", 0.0862, 0.5871, 0.6992], ["O", 0.8375, 0.155, 0.9636], ["O", 0.9448, 0.5338, 0.921], ["O", 0.448, 0.7562, 0.9242], ["O", 0.4191, 0.8603, 0.8543], ["B", 0.5548, 0.8961, 0.8593], ["O", 0.2134, 0.8995, 0.6253]]}, "definitions": "The barrier for holes is the channel's valence edge less the insulator's, and that for electrons is the insulator's conduction edge less the channel's. By our own rule, the glass's valence edge passes over one filled level for every 20 anions, which in oxides usually puts it 0.2 to 0.7 eV under the highest, and with nitrogen can put it further. Its conduction edge passes over up to as many empty levels that are spread over fewer than ten atoms.", "run_times": ["r²SCAN and HSE06 on the channel's crystal (4 atoms): 11 s on 16 vCPUs (Intel Xeon).", "melt, quench and vibrations of the glass with PET-MAD, 6 runs (122 atoms): 2,634 to 3,146 s each on 4 vCPUs (AMD EPYC).", "r²SCAN relaxation of the glass in the DFT code, 6 runs (122 atoms): 515 to 934 s each on 16 vCPUs (AMD EPYC, Intel Xeon).", "levels of the glass in the DFT code, once with HSE06 and twice with dielectric-dependent PBE0, 6 runs (122 atoms): 294 to 739 s each on 16 vCPUs (AMD EPYC, Intel Xeon).", "melt and quench of the insulator on the channel with PET-MAD, 10 runs (307 atoms): 1,270 to 3,228 s each on 16 vCPUs (AMD EPYC).", "r²SCAN relaxation of the stack in the DFT code, 10 runs (397 atoms): 506 to 1,417 s each on 16 vCPUs (Intel Xeon)."]}